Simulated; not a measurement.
{"material": "amorphous SiO₂/largely crystalline HfO₂ with an oxide layer of 50% Ac and 50% Tl, at 3.6×10¹⁴ cations/cm²", "family": "thinner and thicker dipole layers between amorphous silica and largely crystalline hafnia", "design": {"dopant": "Ac", "codopant": "Tl", "share": 50, "cations": 4}, "added_cations_1e14_per_cm2": {"Ac": 1.81, "Tl": 1.81}, "method": "Learned potentials made this structure. NEP89 quenched the two films, and PET-MAD relaxed them, and then, with every mass set to 25 u, melted the middle of the stack at 5000 K, held it at 3200 K for 4.5 ps, cooled it to 1400 K in 9 ps and then to 100 K, and relaxed it. r²SCAN at 500 eV (PAW, Γ point, dipole correction) then relaxed it for up to 12 steps, towards 0.12 eV/Å. Atoms tagged 0 stayed where the potentials put them, and those tagged 2 moved as one body. The undoped stacks' and crystalline oxides' values were calculated beforehand in the DFT code, with the same PAW files. A threshold shift is the vacuum step of a blank, which is the same stack with a layer of HfO₂, less this stack's. The blank's layer has as many cations as this one. What HSE06 adds to the blank is taken from a blank with eight. No cell was tested for whether bonds still join the silica to the hafnia.", "check_against_measurements": "At this dose the method failed its check. With La, Al and Y, mean shifts from the blank were 0.165 V off, where predicting no shift gives 0.166, though the three came out in the measured order. From the stack with no layer, which wasn't the check's zero, they were 0.05 V off. The measured values were interpolated or scaled from other doses, and the other elements and quantities are unchecked at this one. No measured shift was compared for Ac. No measured shift was compared for Tl.", "limits": "There is no silicon channel, gate metal or fixed charge, and the layer was put at the interface by hand. The potentials have no explicit long-range electrostatics. PET-MAD's energies favour large dipoles more than r²SCAN's do, so it probably exaggerates differences between layers. The slab's free faces can set its gap. The melt's height is fixed by an assumed volume for each oxide, which the added thickness mostly repeats.", "note": "This is one small glass. Its step scatters from glass to glass by 0.6 to 1.2 V, depending on the layer, so only the mean of many is a prediction. A state's shares are as the DFT code divides it among the atoms, and another division would give other shares.", "zero_of_the_shifts": "The blank only adds HfO₂ to HfO₂, which should shift nothing, yet its vacuum step lies 0.21 ± 0.05 V from that of the stack with no layer, for an unknown cause. So the zero of these shifts is unsure by about that much, and those from the blank were mostly more negative than the measured ones.", "threshold_shift_of_all_cells_V": {"mean": -0.551, "standard_error": 0.073, "cells": 127, "mean_from_the_stack_with_no_layer": -0.332}, "r2SCAN": {"vacuum_step_hafnia_less_silica_eV": -0.775, "slab_gap_eV": 3.431, "highest_filled_state_shares": {"O": 0.94, "Si": 0.0, "Hf": 0.04, "Tl": 0.0, "Ac": 0.02}, "lowest_empty_state_shares": {"O": 0.35, "Si": 0.01, "Hf": 0.17, "Tl": 0.43, "Ac": 0.04}, "threshold_shift_V": -0.345, "largest_force_left_eV_per_angstrom": 0.116, "dopants": {"Ac": {"effective_coordination_number": 5.11, "oxygen_bond_angstrom": 2.515, "share_of_its_oxygens_on_Si": 0.64, "share_of_its_oxygens_on_Hf": 0.55}, "Tl": {"effective_coordination_number": 3.85, "oxygen_bond_angstrom": 2.75, "share_of_its_oxygens_on_Si": 0.71, "share_of_its_oxygens_on_Hf": 0.43}}, "Si_O_Si_bridges": 45, "oxygens_on_one_Si": 6, "O_O_bonds": 0}, "HSE06_on_that_structure": {"vacuum_step_hafnia_less_silica_eV": -0.838, "slab_gap_eV": 4.405}, "structure_from_the_learned_potentials": {"cell_angstrom": [10.5, 10.5, 28.0], "elements": "O O O O Si O O Si O O O Si O O Si O O Si O O O O O O O O O O Si O Si O Si O O Si O Si O O O O Si O Si O O Si O O Si Si Si O O Si O O O O O Si Si O Si Si O Si Si Si O O O O O O O O O O O Hf Hf O Hf Hf O O O O O O O O O O O O O Hf O Hf O Hf O O O Hf O O O O Hf O O O O O Hf O Hf O Hf Hf Hf Hf Hf Hf Hf Hf O O O Hf Hf O O Hf O O O Hf O Hf O Tl Ac Ac O O O Tl", "tags": "10111101010011110011001101001001100010001001010101010111000000010100100111211111222121211122212122222212121112221111221211211111212212222222111211111111", "positions_angstrom": [[1.043, 1.87, 10.006], [8.316, 8.392, 5.486], [5.178, 3.997, 11.667], [3.747, 0.298, 15.15], [3.38, 1.678, 14.396], [10.344, 5.629, 12.651], [6.318, 6.711, 5.307], [5.131, 2.37, 11.78], [1.421, 1.264, 5.561], [6.774, 0.45, 9.976], [6.534, 1.057, 5.986], [5.37, 5.598, 5.999], [4.824, 9.324, 10.402], [4.102, 5.019, 9.625], [8.92, 9.109, 11.538], [10.371, 2.92, 12.236], [9.181, 1.003, 5.627], [1.27, 0.757, 8.858], [7.904, 10.157, 12.236], [9.061, 1.3, 10.682], [0.269, 9.429, 5.762], [5.67, 9.144, 5.794], [0.552, 7.394, 10.672], [3.402, 7.476, 9.201], [2.613, 5.385, 7.602], [8.853, 7.656, 12.22], [7.86, 4.992, 8.163], [8.038, 2.604, 7.344], [4.078, 5.162, 11.244], [3.978, 0.631, 5.762], [2.709, 4.539, 6.218], [9.006, 5.982, 10.266], [3.873, 8.041, 10.663], [3.137, 3.019, 6.515], [5.168, 0.045, 8.059], [8.206, 8.943, 8.386], [1.31, 9.785, 9.547], [0.126, 0.5, 6.145], [1.202, 4.577, 5.626], [2.591, 0.856, 7.931], [4.393, 1.882, 13.109], [9.595, 8.329, 7.807], [6.825, 8.054, 6.068], [4.526, 6.767, 11.469], [2.78, 1.459, 6.43], [4.57, 1.522, 10.471], [8.992, 4.563, 5.824], [9.89, 6.59, 11.489], [10.44, 6.802, 5.833], [6.747, 2.042, 12.006], [10.389, 5.257, 6.306], [1.148, 8.885, 10.862], [3.793, 6.082, 8.443], [10.498, 9.599, 11.819], [9.544, 3.587, 9.788], [7.622, 0.922, 11.233], [3.939, 5.173, 5.33], [8.042, 10.459, 7.82], [7.034, 8.044, 7.697], [0.086, 0.824, 7.757], [4.993, 6.322, 7.399], [9.786, 8.22, 6.192], [7.77, 4.099, 6.814], [8.47, 8.932, 9.988], [9.235, 4.966, 9.033], [5.222, 0.219, 9.666], [6.305, 4.276, 6.155], [5.329, 0.082, 6.436], [10.196, 2.46, 10.729], [7.97, 1.132, 6.709], [10.423, 5.112, 7.941], [2.613, 8.661, 11.522], [4.707, 7.054, 19.027], [7.403, 1.924, 16.993], [5.824, 7.063, 22.639], [9.97, 7.028, 19.014], [4.712, 3.675, 18.974], [7.226, 3.581, 18.908], [4.726, 0.009, 19.002], [4.749, 8.756, 17.044], [8.586, 1.811, 20.876], [1.866, 8.808, 22.265], [4.453, 0.06, 21.166], [3.36, 3.136, 15.185], [9.7, 3.562, 21.166], [6.114, 5.335, 18.576], [5.865, 5.306, 20.683], [9.987, 3.617, 19.046], [9.037, 0.047, 15.243], [7.531, 8.751, 16.975], [8.266, 7.058, 22.691], [3.014, 0.059, 22.69], [3.338, 5.31, 20.877], [2.273, 5.427, 16.854], [0.573, 7.061, 22.637], [1.751, 1.069, 16.691], [5.824, 3.559, 22.64], [0.616, 8.808, 20.68], [3.014, 3.559, 22.693], [1.866, 5.309, 22.265], [8.265, 0.059, 22.689], [7.118, 8.808, 22.266], [1.993, 7.04, 18.812], [1.867, 1.807, 22.265], [10.0, 5.288, 17.004], [0.615, 5.31, 20.679], [9.963, 0.034, 18.908], [0.875, 8.795, 18.544], [7.254, 7.079, 18.868], [3.337, 1.81, 20.876], [8.588, 8.808, 20.876], [8.586, 5.31, 20.875], [8.698, 7.064, 17.449], [2.053, 10.468, 18.857], [4.77, 5.419, 17.015], [10.071, 8.696, 16.991], [8.265, 3.561, 22.693], [5.864, 1.801, 20.683], [3.45, 7.083, 17.418], [0.614, 1.8, 20.681], [3.578, 3.737, 17.165], [7.194, 0.086, 18.711], [7.117, 1.807, 22.267], [6.125, 8.838, 18.558], [3.462, 10.489, 17.277], [0.876, 5.258, 18.475], [0.852, 1.669, 18.471], [8.65, 3.586, 17.505], [4.452, 3.56, 21.169], [6.032, 1.819, 18.562], [3.014, 7.059, 22.69], [5.865, 8.807, 20.683], [2.235, 8.736, 16.85], [9.703, 0.06, 21.164], [7.117, 5.309, 22.267], [3.337, 8.809, 20.876], [0.574, 3.561, 22.635], [4.452, 7.061, 21.166], [5.824, 0.06, 22.639], [0.573, 0.06, 22.637], [4.489, 1.84, 17.239], [8.648, 0.164, 17.207], [7.538, 5.333, 17.021], [9.703, 7.06, 21.164], [9.892, 1.956, 17.084], [7.999, 4.41, 12.879], [0.748, 10.221, 14.919], [1.33, 4.054, 13.687], [2.752, 4.837, 12.055], [1.975, 3.427, 18.395], [1.859, 1.591, 13.797], [6.448, 9.62, 14.667]]}, "structure_after_r2SCAN": {"cell_angstrom": [10.5, 10.5, 28.0], "elements": "O O O O Si O O Si O O O Si O O Si O O Si O O O O O O O O O O Si O Si O Si O O Si O Si O O O O Si O Si O O Si O O Si Si Si O O Si O O O O O Si Si O Si Si O Si Si Si O O O O O O O O O O O Hf Hf O Hf Hf O O O O O O O O O O O O O Hf O Hf O Hf O O O Hf O O O O Hf O O O O O Hf O Hf O Hf Hf Hf Hf Hf Hf Hf Hf O O O Hf Hf O O Hf O O O Hf O Hf O Tl Ac Ac O O O Tl", "tags": "10111101010011110011001101001001100010001001010101010111000000010100100111211111222121211122212122222212121112221111221211211111212212222222111211111111", "positions_angstrom": [[1.108, 1.883, 9.991], [8.316, 8.392, 5.486], [5.271, 4.114, 11.654], [3.977, 0.035, 14.589], [3.626, 1.467, 13.893], [10.345, 5.589, 12.64], [6.318, 6.711, 5.307], [5.362, 2.5, 11.54], [1.421, 1.264, 5.561], [6.779, 0.321, 9.969], [6.534, 1.057, 5.986], [5.37, 5.598, 5.999], [4.668, 9.47, 10.412], [4.124, 5.055, 9.635], [8.921, 9.111, 11.528], [10.312, 2.842, 12.204], [9.181, 1.003, 5.627], [1.27, 0.757, 8.858], [7.962, 10.242, 12.168], [9.173, 1.203, 10.454], [0.269, 9.429, 5.762], [5.67, 9.144, 5.794], [0.517, 7.331, 10.616], [3.406, 7.499, 9.173], [2.613, 5.385, 7.602], [8.867, 7.662, 12.224], [7.86, 4.992, 8.163], [8.038, 2.604, 7.344], [4.14, 5.248, 11.252], [3.978, 0.631, 5.762], [2.709, 4.539, 6.218], [8.966, 5.961, 10.265], [3.855, 8.093, 10.632], [3.137, 3.019, 6.515], [5.168, 0.045, 8.059], [8.206, 8.943, 8.386], [1.32, 9.752, 9.479], [0.126, 0.5, 6.145], [1.202, 4.577, 5.626], [2.591, 0.856, 7.931], [4.816, 1.697, 12.8], [9.595, 8.329, 7.807], [6.825, 8.054, 6.068], [4.586, 6.865, 11.432], [2.78, 1.459, 6.43], [4.721, 1.738, 10.22], [8.992, 4.563, 5.824], [9.86, 6.547, 11.487], [10.44, 6.802, 5.833], [7.001, 2.27, 11.616], [10.389, 5.257, 6.306], [1.117, 8.815, 10.757], [3.793, 6.082, 8.443], [10.517, 9.566, 11.727], [9.579, 3.576, 9.747], [7.734, 0.937, 11.073], [3.939, 5.173, 5.33], [8.042, 10.459, 7.82], [7.034, 8.044, 7.697], [0.086, 0.824, 7.757], [4.993, 6.322, 7.399], [9.786, 8.22, 6.192], [7.77, 4.099, 6.814], [8.47, 8.885, 9.98], [9.235, 4.966, 9.033], [5.222, 0.286, 9.637], [6.305, 4.276, 6.155], [5.329, 0.082, 6.436], [10.22, 2.435, 10.678], [7.97, 1.132, 6.709], [10.423, 5.112, 7.941], [2.546, 8.604, 11.505], [5.05, 6.812, 18.392], [7.722, 1.694, 16.341], [6.17, 6.812, 22.003], [10.301, 6.739, 18.355], [5.062, 3.428, 18.366], [7.558, 3.336, 18.281], [5.07, -0.248, 18.38], [5.071, 8.506, 16.413], [8.933, 1.56, 20.24], [2.213, 8.557, 21.629], [4.799, -0.192, 20.53], [3.588, 2.905, 14.706], [10.047, 3.31, 20.53], [6.456, 5.099, 17.947], [6.211, 5.055, 20.047], [10.308, 3.395, 18.413], [9.441, -0.215, 14.636], [7.833, 8.492, 16.307], [8.612, 6.806, 22.055], [3.36, -0.192, 22.054], [3.684, 5.059, 20.241], [2.578, 5.181, 16.203], [0.92, 6.81, 22.001], [2.079, 0.842, 16.136], [6.17, 3.308, 22.004], [0.963, 8.556, 20.044], [3.361, 3.308, 22.057], [2.212, 5.058, 21.629], [8.612, -0.193, 22.053], [7.465, 8.557, 21.63], [2.327, 6.779, 18.191], [2.213, 1.556, 21.629], [10.35, 4.983, 16.293], [0.961, 5.059, 20.043], [10.3, -0.22, 18.253], [1.196, 8.551, 17.916], [7.603, 6.839, 18.225], [3.684, 1.559, 20.24], [8.935, 8.557, 20.24], [8.932, 5.059, 20.239], [9.022, 6.831, 16.785], [2.386, 10.213, 18.276], [5.092, 5.172, 16.404], [10.398, 8.414, 16.367], [8.612, 3.31, 22.057], [6.211, 1.55, 20.047], [3.765, 6.83, 16.806], [0.96, 1.549, 20.045], [3.908, 3.49, 16.619], [7.528, -0.166, 18.056], [7.464, 1.556, 21.631], [6.468, 8.595, 17.925], [3.773, 10.254, 16.708], [1.182, 5.016, 17.837], [1.164, 1.423, 17.857], [8.97, 3.332, 16.882], [4.798, 3.309, 20.533], [6.386, 1.563, 17.93], [3.361, 6.808, 22.054], [6.212, 8.556, 20.047], [2.561, 8.492, 16.253], [10.049, -0.191, 20.528], [7.464, 5.058, 21.631], [3.684, 8.558, 20.24], [0.92, 3.31, 21.999], [4.799, 6.81, 20.53], [6.171, -0.191, 22.003], [0.92, -0.192, 22.001], [4.825, 1.593, 16.64], [8.98, -0.071, 16.514], [7.865, 5.089, 16.381], [10.049, 6.809, 20.528], [10.214, 1.735, 16.464], [8.178, 4.15, 13.172], [1.159, 9.886, 14.299], [1.43, 3.948, 13.67], [2.829, 4.953, 12.081], [2.291, 3.202, 17.804], [2.145, 1.416, 13.244], [6.297, 8.905, 14.124]]}, "run_times": ["melt and quench of 2 cells with the learned potential PET-MAD, 64 runs (152 atoms): 2,760 to 8,044 s each on 4 vCPUs (AMD EPYC).", "r²SCAN relaxation, 127 runs (152 atoms): 263 to 1,882 s each on 16 vCPUs (AMD EPYC, Intel Xeon).", "HSE06 single point, 4 runs (152 atoms): 665 to 1,235 s each on 16 vCPUs (AMD EPYC, Intel Xeon)."]}